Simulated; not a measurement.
{"formula": "Zn4SiS6", "space_group": "Cc", "property": "orbital make-up of the electronic states", "method": {"name": "r²SCAN, with Löwdin's projections of the states", "program": "our DFT code", "known_error": "In our tests on 61 crystals, our DFT code and VASP agreed within 0.05 eV on a centre and 1 point on a share nine times in ten, but another choice of orbitals often changes a share by 10 to 60% of itself, and typically moves a centre by 0.1 eV, or by 0.3 for an early metal's d and 0.7 for a metal's p."}, "notes": ["Our DFT code projects the states on free atoms' orbitals, made orthogonal by Löwdin's method, and our own script averages over energy, so counts and shares are approximate.", "A shell's centre is the mean energy of the middle 80% of its filled states, over all its element's atoms, and its marks are the means around their 10% and 90% points. Its count includes its share of the bonds, so a formally empty shell has one too.", "In our tests against measurement (in arXiv:1505.05245 and arXiv:2007.11150), r²SCAN put the d states of Zn and Cd 1.6 to 3.2 eV too high.", "Energies are from the valence-band top, and states are counted down to −17 eV. A shell may have gaps between its marks, so its centre is a mean and needn't be a level. Weight in a distant band can pull a mark far out, and the centre too.", "The shares of the highest filled and the lowest empty state are means over any states that are degenerate with them. Those within 0.3 eV can differ, since a flatter band nearby can outweigh that state.", "The remaining notes are on the crystal's structure and ground state.", "The gap in r²SCAN is typically 20 to 30% too narrow, by our tests."], "caution": "Some of these results are doubtful; see the notes after them.", "structure": {"cell": {"a": 11.678, "b": 6.756, "c": 11.667, "beta": 109.53}, "sites": [["Zn", "4a", 0, 0.0702, 0], ["Zn", "4a", 0.1411, 0.283, 0.3446], ["Zn", "4a", 0.3298, 0.3998, 0.6945], ["Zn", "4a", 0.3453, 0.1044, 0.0024], ["Si", "4a", 0.0763, 0.232, 0.7571], ["S", "4a", 0.1334, 0.487, 0.688], ["S", "4a", 0.1407, 0.0246, 0.1996], ["S", "4a", 0.1461, 0.252, 0.9468], ["S", "4a", 0.3281, 0.2462, 0.5088], ["S", "4a", 0.3863, 0.2581, 0.1949], ["S", "4a", 0.4537, 0.2734, 0.8856]], "relaxed_in": "r²SCAN", "starting_structure": "a guess, made by putting other elements into another crystal's structure, and relaxing or resizing it with learned potentials"}, "values": {"filled_shells": {"Zn 3d": {"electrons_per_atom": 10.0, "centre_eV": -6.16, "lower_mark_eV": -6.4, "upper_mark_eV": -5.4}, "Si 3p": {"electrons_per_atom": 2.3, "centre_eV": null, "lower_mark_eV": null, "upper_mark_eV": -2.5}, "S 3p": {"electrons_per_atom": 5.0, "centre_eV": -2.51, "lower_mark_eV": -5.7, "upper_mark_eV": -0.7}}, "shares_within_0.3_eV_of_the_valence_band_top_percent": {"S 3p": 94, "Zn 3d": 3, "the rest": 3}, "shares_within_0.3_eV_of_the_conduction_band_bottom_percent": {"S 3p": 18, "Si 3p": 1, "the rest": 81}, "shares_of_the_highest_filled_state_percent": {"S 3p": 96, "Zn 3d": 2, "the rest": 2}, "shares_of_the_lowest_empty_state_percent": {"S 3p": 14, "the rest": 85}}, "ground_state": {"method": "r²SCAN", "program": "our DFT code", "energy_above_hull_meV_per_atom": 70, "magnetic_order": "none"}, "notes_on_the_results": {"notes": ["Part of Si 3p lies far down, among the s bands, which pull its lower mark down to −12.8 eV, and can pull its centre too, which comes out at −7.14 eV, so neither is given as a value.", "The rest of the states lies in shells that aren't named, such as most elements' outer s, or in no orbital, as between the atoms. At the conduction-band bottom it is so large that the named shells are a poor description. Most metals' empty p shells aren't projected on, so their neighbours' counts and shares take in part of that weight."]}, "run_times": {"this_property": ["Our DFT code, r²SCAN single point with density of states (22 atoms, 5×5×5 k-mesh, 10×10×10 k-mesh for the density of states): 3.0 min on 16 vCPUs (AMD EPYC)."]}}